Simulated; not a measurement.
{"formula": "RbK2CuF8", "space_group": "P2/m", "property": "relaxed structure and formation energy", "method": {"name": "r²SCAN", "program": "dft", "known_error": "On oxides and halides in our tests, it missed measured formation enthalpies by 0.07 eV per atom and volumes by 1% on average. Its competing phases and elements may have used any of our builds. Put on one zero, their energies agreed within 0.13 meV per atom in nine of ten, but about one magnetic run in fifty ended in another state."}, "notes": ["The hull is built from a list of measured and predicted phases of these elements, in the same method. Most of those were relaxed by a learned potential and then loosely by DFT, which in a few left the potential's cell as it was.", "In our tests the cohesive energies of 22 transition metals missed by 0.4 eV per atom on average, and a compound carries its elements' errors in proportion.", "A label such as F1 counts that element's sites, in the structure's order.", "The formation energy is relative to bcc Rb, bcc K, fcc Cu and F₂ molecules.", "Our list of phases has no other structure of this formula, so none was compared.", "Its gap is called direct or indirect in the zone of the magnetic cell, which is twice as large as the crystal's primitive cell and folds its bands.", "r²SCAN can choose the wrong magnetic order, or give one to a crystal that really has none."], "caution": "Some of these results are doubtful; see the notes after them.", "values": {"formation_energy_eV_per_atom": -2.147, "energy_above_hull_meV_per_atom": 24, "cohesive_energy_eV_per_atom": 3.26, "band_gap_eV": 0.51, "gap_is_direct": true, "least_direct_gap_eV": 0.51, "density_g_per_cm3": 3.31, "volume_Å3_per_atom": 15.84, "magnetic_order": "antiferromagnetic", "kind_of_order_is_decided_in_this_method": true, "net_moment_μB_per_formula_unit": 0.0, "dimensions_of_bonding": 3, "is_polar": false, "nearest_neighbours_Å": {"Cu–F": 1.78, "F–F": 1.94, "K–F": 2.58, "Rb–F": 2.88}, "neighbours": {"Rb": "12 F at 2.88 to 3.34 Å", "K": "10 F at 2.58 to 2.90 Å", "Cu": "6 F (4 at 1.78 and 2 at 1.93 Å) [CuF₆ octahedron]", "F1": "1 Cu at 1.93 Å, 2 K at 2.74 Å and 2 Rb at 2.98 and 3.34 Å", "F2": "1 F at 1.94 Å, 2 K at 2.58 and 2.61 Å and 2 Rb at 2.88 Å", "F3": "1 Cu at 1.78 Å, 3 K (1 at 2.71, 1 at 2.88 and 1 at 2.90 Å) and 1 Rb at 3.16 Å"}, "shortest_distances_of_other_pairs_Å": {"K–Cu": 3.41, "K–K": 3.55, "Rb–Cu": 3.81}, "lowest_mixture_of_other_formulas": [{"formula": "K2CuF6", "space_group": "I4/mmm", "share_of_atoms": 0.375, "formation_energy_eV_per_atom": -2.211, "structure_is_by_analogy": true}, {"formula": "Rb2KCuF6", "space_group": "Fm-3m", "share_of_atoms": 0.278, "formation_energy_eV_per_atom": -2.579, "structure_is_from": "the Materials Project"}, {"formula": "KF3", "space_group": "Pnma", "share_of_atoms": 0.222, "formation_energy_eV_per_atom": -1.571, "structure_is_by_analogy": true}, {"formula": "Rb2CuF6", "space_group": "I4/mmm", "share_of_atoms": 0.125, "formation_energy_eV_per_atom": -2.212, "structure_is_from": "the Materials Project"}], "energy_above_that_mixture_meV_per_atom": 24}, "structure": {"cell": {"a": 4.782, "b": 5.432, "c": 7.619, "beta": 106.23}, "sites": [["Rb", "1a", 0, 0, 0], ["K", "2n", 0.3873, 0.5, 0.7032], ["Cu", "1c", 0, 0, 0.5], ["F", "2m", 0.3248, 0, 0.718], ["F", "2n", 0.2003, 0.5, 0.9943], ["F", "4o", 0.1597, 0.2337, 0.3956]], "relaxed_in": "r²SCAN", "before_relaxation": {"source": "a calculated one from the Alexandria database", "space_group": "P-1", "cell": {"a": 4.981, "b": 5.54, "c": 7.704, "alpha": 89.65, "beta": 74.35, "gamma": 89.16}, "sites": [["Rb", "1a", 0, 0, 0], ["K", "2i", 0.3755, 0.4966, 0.2958], ["Cu", "1b", 0, 0, 0.5], ["F", "2i", 0.1592, 0.233, 0.6055], ["F", "2i", 0.1607, 0.7603, 0.6056], ["F", "2i", 0.2004, 0.4968, 0.9961], ["F", "2i", 0.3089, 0.998, 0.2845]]}}, "notes_on_the_results": {"notes": ["DFT reaches this structure both by itself and after a learned potential has taken the relaxation's first steps. No distortion of lower symmetry was looked for, except any that an order of spins or orbitals brings, so the crystal may be unstable against one.", "The crystal's relaxation began in space group P-1 with 12 atoms in the primitive cell, and ended within 0.03 Å of the higher symmetry of space group P2/m.", "Without a U, the gap in r²SCAN of a compound with moments on an open d shell can be several times too narrow."]}, "run_times": {"relaxation_and_ground_state": ["The learned potential PET-MAD, first guess at the structure, which DFT may not use (12 atoms): 15 s on 4 vCPUs (AMD EPYC).", "r²SCAN single point, 3 runs (12 atoms): from 12 s (90 k-points, light settings) to 58 s (60 k-points, spin-polarised) on 4 vCPUs (Intel Xeon), summing to 2.0 min.", "r²SCAN single point, 14 runs (spin-polarised): from 7 s (12 atoms, 96 k-points, light settings) to 29 s (24 atoms, 48 k-points, light settings) on 16 vCPUs, summing to 3.8 min.", "r²SCAN relaxation, 4 runs (spin-polarised): from 17 s (12 atoms, 48 k-points, 7 steps) to 2.2 min (12 atoms, 216 k-points, 16 steps) on 16 vCPUs (Intel Xeon), summing to 4.1 min.", "r²SCAN single point with band energies, 2 runs (24 atoms, 96 k-points, spin-polarised): 78 s (bands at 103 k-points) and 2.1 min (bands at 215 k-points) on 16 vCPUs (Intel Xeon).", "Together these used 3.2 vCPU-hours."]}}